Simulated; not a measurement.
{"formula": "K2Sn2O3", "space_group": "R-3m", "property": "relaxed structure and formation energy", "method": {"name": "r²SCAN", "program": "dft", "known_error": "On oxides and halides in our tests, it missed measured formation enthalpies by 0.07 eV per atom and volumes by 1% on average. Its competing phases and elements may have used any of our builds. Put on one zero, their energies agreed within 0.13 meV per atom in nine of ten, but about one magnetic run in fifty ended in another state."}, "notes": ["A learned potential took the relaxation's first steps, and DFT finished it. No distortion of lower symmetry was looked for, except any that an order of spins or orbitals brings, so the crystal may be unstable against one.", "The values with spin–orbit coupling rest on a further run, with no atom moved. All the others leave it out.", "The hull is built from a list of measured and predicted phases of these elements, in the same method. Most of those were relaxed by a learned potential and then loosely by DFT, which in a few left the potential's cell as it was.", "A label such as K1 counts that element's sites, in the structure's order.", "The formation energy is relative to bcc K, grey Sn and O₂ molecules.", "The gap in r²SCAN is typically 20 to 30% too narrow, by our tests.", "With spin–orbit coupling a gap in r²SCAN is usually too narrow, so it needn't be nearer the real one than the gap without."], "values": {"formation_energy_eV_per_atom": -1.585, "energy_above_hull_meV_per_atom": 5, "cohesive_energy_eV_per_atom": 3.98, "band_gap_eV": 1.36, "gap_is_direct": true, "least_direct_gap_eV": 1.36, "density_g_per_cm3": 4.05, "volume_Å3_per_atom": 21.28, "magnetic_order": "none", "formation_energy_with_spin_orbit_eV_per_atom": -1.58, "band_gap_with_spin_orbit_eV": 1.25, "least_direct_gap_with_spin_orbit_eV": 1.25, "dimensions_of_bonding": 3, "is_polar": false, "nearest_neighbours_Å": {"Sn–O": 2.04, "K–O": 2.94}, "neighbours": {"K1": "6 O at 2.94 Å", "K2": "6 O at 3.01 Å", "Sn": "3 O at 2.04 Å [SnO₃ trigonal pyramid]", "O": "2 Sn at 2.04 Å (180° apart) and 4 K (2 at 2.94 and 2 at 3.01 Å)"}, "shortest_distances_of_other_pairs_Å": {"K–Sn": 3.45}, "lowest_mixture_of_other_formulas": [{"formula": "K2SnO2", "space_group": "P2_12_12_1", "share_of_atoms": 0.571, "formation_energy_eV_per_atom": -1.558, "structure_is_by_analogy": true}, {"formula": "K2Sn3O7", "space_group": "Pnma", "share_of_atoms": 0.343, "formation_energy_eV_per_atom": -1.886, "structure_is_from": "the Materials Project"}, {"formula": "Sn", "share_of_atoms": 0.086}], "energy_above_that_mixture_meV_per_atom": -48}, "measured": ["Measured at an unlisted temperature: a = 6.001 Å and c = 14.327 Å (Braun and Hoppe, Zeitschrift für anorganische und allgemeine Chemie 478, 7, 1981; COD 1527186). The relaxed volume is the same. In the measured cell, the relaxed fractional coordinates put every atom within 0.03 Å of its measured place.", "Measured: density 3.98 g/cm³ (rhombohedral).", "Measured: volume 21.28 Å³/atom (diffraction)."], "structure": {"cell": {"a": 6.014, "c": 14.265}, "sites": [["K", "3a", 0, 0, 0], ["K", "3b", 0, 0, 0.5], ["Sn", "6c", 0, 0, 0.2416], ["O", "9d", 0.5, 0, 0.5]], "relaxed_in": "r²SCAN", "before_relaxation": {"source": "a measured one from the Crystallography Open Database", "space_group": "R-3m", "cell": {"a": 6.001, "c": 14.327}, "sites": [["K", "3a", 0, 0, 0], ["K", "3b", 0, 0, 0.5], ["Sn", "6c", 0, 0, 0.2401], ["O", "9d", 0.5, 0, 0.5]]}}, "notes_on_the_results": {"notes": ["Through its 3 O, Sn shares corners with 3 Sn (Sn–O–Sn 180°). That count leaves out K.", "The crystal lies 5 meV per atom above another structure of this formula, one from the Materials Project in space group I2_13. That structure has a formation energy of −1.591 eV per atom and 20.9 Å³ per atom, and is listed with 14 atoms in its primitive cell. On its own mesh of k-points, that structure's gap is 1.8 eV in r²SCAN. The Materials Project or the COD lists a sample in that space group.", "The relaxed crystal is itself among the listed phases, one from the Materials Project, and the Materials Project or the COD lists a sample in its space group.", "No moments survive from a start with parallel spins.", "The band gap is direct, at Γ."]}, "run_times": {"relaxation_and_ground_state": ["r²SCAN single point, 3 runs (7 atoms): from 7 s (50 k-points) to 13 s (7×7×7 k-mesh) on 4 vCPUs (AMD EPYC), summing to 30 s.", "r²SCAN relaxation (7 atoms, 4×4×4 k-mesh, 5 steps): 11 s on 4 vCPUs (AMD EPYC).", "r²SCAN single point with band energies, 2 runs (7 atoms, 4×4×4 k-mesh): 6 s (bands at 3 k-points) and 11 s (bands at 60 k-points) on 4 vCPUs (AMD EPYC).", "r²SCAN+SOC single point with band energies (7 atoms, 50 k-points, bands at 9 k-points): 12 s on 4 vCPUs (AMD EPYC).", "r²SCAN+SOC single point with band energies (7 atoms, 50 k-points, with a search for the band edges over many further k-points): 6 s on 16 vCPUs (AMD EPYC).", "Together these used 6.3 vCPU-minutes."]}}